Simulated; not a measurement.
{"material": "monolayer phosphorene on In(101)", "family": "contacts to monolayer semiconductors", "design": {"channel": "phosphorene", "contact": "In", "face": null}, "system": "monolayer phosphorene on In(101)", "channel": "phosphorene", "contact": "In", "contact_structure": "body-centred tetragonal", "contact_face": "(101)", "method": "One unstrained sheet on a slab of the contact, relaxed in r²SCAN+rVV10 by our DFT code, with 0.1 eV of Gaussian smearing, from a structure that the learned potential PET-MAD had chosen and relaxed. The Fermi level and the electrostatic potential are from r²SCAN+rVV10 single points in our DFT code. The work of separation is from r²SCAN+rVV10 single points on the whole and its two parts, in our DFT code. The free sheet's HSE06 band edges, from our DFT code, with corrections for spin–orbit coupling and the k-mesh from r²SCAN+rVV10 in VASP 6.6.1 (our patched build), are placed by the electrostatic potential at the sheet's innermost atoms. The values are the cells' weighted mean. The sheet can shift the work function even of this contact's underside, so that is taken from a single point on each bare slab, with the contact's atoms left in place, in r²SCAN+rVV10 in our DFT code. The change in the vacuum level is counted from that bare underside too, so it includes any change that the sheet makes by moving the contact's top atoms.", "check_against_measurements": {"summary": "Against published spectra of 18 monolayers on clean conductors (such as those of Bruix et al.), hole barriers were 0.20 eV off (root mean square, and 0.64 at worst), and the change from one channel to another 0.13 eV off, while three monolayer transistors' electron barriers (Xing et al. and Liu et al.) were 0.16 to 0.63 eV under the calculated ones. The change from one contact to another is much less sure: in those spectra it was 0.23 eV off, no better than predicting no change (0.20), and in devices, mostly of thicker flakes that were calculated as one sheet, it was 0.34 eV off against 0.42, a gain that rests on one laboratory's series, with only 5 of 14 large calculated changes measured at half their size or more. One more measured contact gave no result, as its relaxation didn't settle. A later comparison, with one spectrum each of MoSSe, WSSe, PtTe₂, phosphorene, arsenene and PbI₂ (such as that of Sakano et al.), was worse: their hole barriers were 0.38 eV off (0.73 for phosphorene), and a change of channel 0.41 eV, against 0.73 for predicting none. Beyond those, only the dichalcogenides of Mo and W, PtSe₂, InSe and GaSe were compared. The other properties, the metallic compounds and most of the other contacts weren't.", "properties": {"electron barrier": {"bar": "missed, with an error of 0.23 eV in a change of contact in spectra, against 0.20 for predicting no change, though it met the bar in devices and, over all the spectra, for a change of channel", "least_change_taken_as_resolved": "0.45 eV"}, "hole barrier": {"bar": "missed, with an error of 0.23 eV in a change of contact in spectra, against 0.20 for predicting no change, though it met the bar in devices and, over all the spectra, for a change of channel", "least_change_taken_as_resolved": "0.45 eV"}}, "failed": {"a barrier's change between two contacts, against spectra": "an error in a change of 0.23 eV, against a bar of 0.40 and 0.20 for predicting no change, though it beat that against devices"}}, "limits": "This is an ideal, clean and static contact to an undoped sheet, unlike a metal that is evaporated straight onto one. The free sheet's edges are moved rigidly, which leaves out the contact's screening of the gap and the mixing of their states. Barriers read from transistors can be far lower. Only pure Fe, Co and Ni have spin, and no charge density wave is looked for, though a contact's free top layer can relax into one. A thin slab's work function and the change in its vacuum level swing with its thickness, and the sheet can settle differently on each slab. Here the two slabs' changes are 0.18 eV apart (4.5% of the work function).", "definitions": "The electron barrier is the sheet's conduction edge less the Fermi level, and the hole barrier the Fermi level less its valence edge. The spacing is between the two facing planes of atoms. The work of separation parts the two without letting either relax.", "free_sheet": {"structure": "black phosphorus", "lattice_A": [3.287, 4.587], "ionisation_energy_eV": 5.432, "electron_affinity_eV": 3.915}, "values": {"electron_barrier_eV": 0.371, "hole_barrier_eV": 1.147, "work_function_of_slab_underside_eV": 3.928, "vacuum_level_change_on_adding_sheet_eV": 0.506, "rigid_work_of_separation_J_per_m2": 0.514, "spacing_between_outer_planes_A": 3.109}, "cells": [{"contact_thickness": "4 planes", "contact_strains": [0.0149, -0.0063], "area_A2": 105.52, "weight": 0.5, "values": {"electron_barrier_eV": 0.364, "hole_barrier_eV": 1.153, "work_function_of_slab_underside_eV": 3.819, "vacuum_level_change_on_adding_sheet_eV": 0.594, "rigid_work_of_separation_J_per_m2": 0.503, "spacing_between_outer_planes_A": 3.136}, "largest_force_eV_per_A": 0.034, "structure_from_learned_potential": {"cell_A": [[3.287, 4.587, 0.0], [-16.433, 9.173, 0.0], [0.0, 0.0, 27.275]], "symbols": ["P", "P", "P", "P", "P", "P", "P", "P", "P", "P", "P", "P", "P", "P", "P", "P", "P", "P", "P", "P", "P", "P", "P", "P", "P", "P", "P", "P", "In", "In", "In", "In", "In", "In", "In", "In", "In", "In", "In", "In", "In", "In", "In", "In", "In", "In", "In", "In", "In", "In", "In", "In", "In", "In", "In", "In", "In", "In", "In", "In", "In", "In", "In", "In", "In", "In", "In", "In", "In", "In", "In", "In"], "positions_A": [[-15.205, 11.136, 20.217], [-13.564, 12.586, 20.181], [-13.556, 13.44, 18.046], [-15.218, 14.916, 18.081], [-11.941, 11.113, 20.214], [-10.284, 12.547, 20.226], [-10.303, 13.42, 18.126], [-11.916, 14.935, 18.091], [-8.655, 6.504, 20.256], [-7.004, 7.958, 20.275], [-6.988, 8.745, 18.158], [-8.638, 10.222, 18.088], [-8.656, 11.082, 20.222], [-7.018, 12.534, 20.231], [-7.017, 13.336, 18.096], [-8.622, 14.865, 18.097], [-5.348, 6.511, 20.266], [-3.705, 7.975, 20.242], [-3.714, 8.774, 18.122], [-5.36, 10.252, 18.134], [-2.058, 1.96, 20.205], [-0.416, 3.417, 20.19], [-0.41, 4.235, 18.066], [-2.092, 5.69, 18.074], [-2.061, 6.524, 20.21], [-0.427, 7.987, 20.214], [-0.443, 8.779, 18.089], [-2.084, 10.271, 18.147], [0.05, 3.514, 15.192], [-0.184, -0.241, 15.07], [-2.334, 5.991, 15.211], [-2.527, 2.032, 15.203], [-5.732, 7.365, 15.596], [-4.947, 4.355, 14.972], [-8.198, 9.998, 15.132], [-8.429, 5.916, 15.152], [-10.681, 11.906, 15.648], [-10.786, 8.448, 15.068], [-13.558, 10.359, 14.927], [-0.403, 4.926, 12.343], [-0.701, 1.59, 12.343], [-3.092, 7.011, 12.343], [-3.39, 3.675, 12.343], [-5.781, 9.096, 12.343], [-6.08, 5.76, 12.343], [-11.756, 6.594, 12.343], [-8.769, 7.845, 12.343], [-14.446, 8.679, 12.343], [-11.458, 9.93, 12.343], [-14.147, 12.014, 12.343], [-1.104, 6.517, 9.702], [-1.403, 3.181, 9.702], [-7.08, 4.015, 9.702], [-4.092, 5.266, 9.702], [-9.769, 6.1, 9.702], [-6.781, 7.351, 9.702], [-12.458, 8.185, 9.702], [-9.47, 9.436, 9.702], [-15.147, 10.269, 9.702], [-12.159, 11.52, 9.702], [1.585, 4.432, 9.702], [-5.092, 3.521, 7.0], [-2.104, 4.772, 7.0], [-7.781, 5.606, 7.0], [-4.793, 6.856, 7.0], [-10.47, 7.69, 7.0], [-7.482, 8.941, 7.0], [-13.159, 9.775, 7.0], [-10.171, 11.026, 7.0], [0.585, 2.687, 7.0], [-12.86, 13.111, 7.0], [-2.403, 1.436, 7.0]]}, "structure_after_dft": {"cell_A": [[3.287, 4.587, 0.0], [-16.433, 9.173, 0.0], [0.0, 0.0, 27.275]], "symbols": ["P", "P", "P", "P", "P", "P", "P", "P", "P", "P", "P", "P", "P", "P", "P", "P", "P", "P", "P", "P", "P", "P", "P", "P", "P", "P", "P", "P", "In", "In", "In", "In", "In", "In", "In", "In", "In", "In", "In", "In", "In", "In", "In", "In", "In", "In", "In", "In", "In", "In", "In", "In", "In", "In", "In", "In", "In", "In", "In", "In", "In", "In", "In", "In", "In", "In", "In", "In", "In", "In", "In", "In"], "positions_A": [[-15.217, 11.086, 20.31], [-13.573, 12.549, 20.299], [-13.565, 13.383, 18.154], [-15.226, 14.856, 18.158], [-11.936, 11.08, 20.295], [-10.29, 12.546, 20.3], [-10.296, 13.368, 18.177], [-11.923, 14.871, 18.181], [-8.647, 6.49, 20.287], [-7.004, 7.954, 20.3], [-7.008, 8.771, 18.164], [-8.644, 10.264, 18.159], [-8.65, 11.075, 20.294], [-7.005, 12.537, 20.283], [-7.011, 13.371, 18.156], [-8.656, 14.856, 18.164], [-5.364, 6.483, 20.304], [-3.721, 7.952, 20.304], [-3.712, 8.758, 18.174], [-5.353, 10.247, 18.16], [-2.073, 1.908, 20.285], [-0.432, 3.379, 20.286], [-0.426, 4.184, 18.158], [-2.088, 5.654, 18.156], [-2.079, 6.487, 20.304], [-0.439, 7.954, 20.306], [-0.445, 8.754, 18.176], [-2.076, 10.251, 18.179], [0.272, 3.269, 15.047], [-0.006, -0.188, 15.039], [-2.339, 5.4, 15.034], [-2.608, 1.998, 15.044], [-5.062, 7.354, 15.058], [-5.288, 4.057, 14.989], [-7.739, 9.492, 14.998], [-8.09, 6.161, 15.039], [-10.408, 11.596, 15.032], [-10.696, 8.247, 15.048], [-13.439, 10.318, 14.99], [-0.403, 4.926, 12.327], [-0.701, 1.59, 12.327], [-3.092, 7.011, 12.327], [-3.39, 3.675, 12.327], [-5.781, 9.096, 12.327], [-6.08, 5.76, 12.327], [-11.756, 6.594, 12.327], [-8.769, 7.845, 12.327], [-14.446, 8.679, 12.327], [-11.458, 9.93, 12.327], [-14.147, 12.014, 12.327], [-1.104, 6.517, 9.69], [-1.403, 3.181, 9.69], [-7.08, 4.015, 9.69], [-4.092, 5.266, 9.69], [-9.769, 6.1, 9.69], [-6.781, 7.351, 9.69], [-12.458, 8.185, 9.69], [-9.47, 9.436, 9.69], [-15.147, 10.269, 9.69], [-12.159, 11.52, 9.69], [1.585, 4.432, 9.69], [-5.092, 3.521, 7.028], [-2.104, 4.772, 7.028], [-7.781, 5.606, 7.028], [-4.793, 6.856, 7.028], [-10.47, 7.69, 7.028], [-7.482, 8.941, 7.028], [-13.159, 9.775, 7.028], [-10.171, 11.026, 7.028], [0.585, 2.687, 7.028], [-12.86, 13.111, 7.028], [-2.403, 1.436, 7.028]]}}, {"contact_thickness": "5 planes", "contact_strains": [0.0149, -0.0063], "area_A2": 105.52, "weight": 0.5, "values": {"electron_barrier_eV": 0.377, "hole_barrier_eV": 1.14, "work_function_of_slab_underside_eV": 4.037, "vacuum_level_change_on_adding_sheet_eV": 0.418, "rigid_work_of_separation_J_per_m2": 0.525, "spacing_between_outer_planes_A": 3.082}, "largest_force_eV_per_A": 0.029, "structure_from_learned_potential": {"cell_A": [[3.287, 4.587, 0.0], [-16.433, 9.173, 0.0], [0.0, 0.0, 29.955]], "symbols": ["P", "P", "P", "P", "P", "P", "P", "P", "P", "P", "P", "P", "P", "P", "P", "P", "P", "P", "P", "P", "P", "P", "P", "P", "P", "P", "P", "P", "In", "In", "In", "In", "In", "In", "In", "In", "In", "In", "In", "In", "In", "In", "In", "In", "In", "In", "In", "In", "In", "In", "In", "In", "In", "In", "In", "In", "In", "In", "In", "In", "In", "In", "In", "In", "In", "In", "In", "In", "In", "In", "In", "In", "In", "In", "In", "In", "In", "In", "In", "In", "In", "In", "In"], "positions_A": [[-17.598, 16.542, 22.889], [-15.958, 17.993, 22.852], [-15.951, 18.85, 20.717], [-17.616, 20.324, 20.755], [-14.338, 16.517, 22.889], [-12.68, 17.95, 22.9], [-12.698, 18.821, 20.799], [-14.308, 20.342, 20.763], [-11.051, 11.904, 22.936], [-9.399, 13.356, 22.956], [-9.383, 14.141, 20.838], [-11.032, 15.619, 20.764], [-11.054, 16.484, 22.897], [-9.414, 17.934, 22.905], [-9.412, 18.735, 20.77], [-11.016, 20.266, 20.772], [-7.742, 11.909, 22.943], [-6.101, 13.375, 22.922], [-6.107, 14.174, 20.801], [-7.756, 15.647, 20.815], [-4.454, 7.364, 22.879], [-2.811, 8.821, 22.865], [-2.808, 9.641, 20.742], [-4.49, 11.095, 20.754], [-4.456, 11.925, 22.893], [-2.823, 13.39, 22.893], [-2.841, 14.184, 20.768], [-4.482, 15.676, 20.822], [0.071, 3.56, 18.309], [-0.043, 0.096, 17.748], [-2.579, 5.174, 17.756], [-2.809, 2.018, 17.614], [-4.924, 7.438, 17.878], [-5.629, 4.327, 17.876], [-7.336, 9.77, 17.661], [-8.009, 6.816, 17.891], [-10.844, 11.332, 17.855], [-11.432, 8.191, 18.246], [-13.888, 10.814, 17.816], [-0.403, 4.926, 15.021], [-0.701, 1.59, 15.021], [-3.092, 7.011, 15.021], [-3.39, 3.675, 15.021], [-5.781, 9.096, 15.021], [-6.08, 5.76, 15.021], [-11.756, 6.594, 15.021], [-8.769, 7.845, 15.021], [-14.446, 8.679, 15.021], [-11.458, 9.93, 15.021], [-14.147, 12.014, 15.021], [-1.104, 6.517, 12.35], [-1.403, 3.181, 12.35], [-7.08, 4.015, 12.35], [-4.092, 5.266, 12.35], [-9.769, 6.1, 12.35], [-6.781, 7.351, 12.35], [-12.458, 8.185, 12.35], [-9.47, 9.436, 12.35], [-15.147, 10.269, 12.35], [-12.159, 11.52, 12.35], [1.585, 4.432, 12.35], [-5.092, 3.521, 9.711], [-2.104, 4.772, 9.711], [-7.781, 5.606, 9.711], [-4.793, 6.856, 9.711], [-10.47, 7.69, 9.711], [-7.482, 8.941, 9.711], [-13.159, 9.775, 9.711], [-10.171, 11.026, 9.711], [0.585, 2.687, 9.711], [-12.86, 13.111, 9.711], [-2.403, 1.436, 9.711], [-5.793, 5.111, 7.0], [-2.806, 6.362, 7.0], [-8.482, 7.196, 7.0], [-5.495, 8.447, 7.0], [-11.172, 9.281, 7.0], [-8.184, 10.532, 7.0], [-13.861, 11.366, 7.0], [-14.159, 8.03, 7.0], [-0.116, 4.277, 7.0], [-0.415, 0.942, 7.0], [-3.104, 3.026, 7.0]]}, "structure_after_dft": {"cell_A": [[3.287, 4.587, 0.0], [-16.433, 9.173, 0.0], [0.0, 0.0, 29.955]], "symbols": ["P", "P", "P", "P", "P", "P", "P", "P", "P", "P", "P", "P", "P", "P", "P", "P", "P", "P", "P", "P", "P", "P", "P", "P", "P", "P", "P", "P", "In", "In", "In", "In", "In", "In", "In", "In", "In", "In", "In", "In", "In", "In", "In", "In", "In", "In", "In", "In", "In", "In", "In", "In", "In", "In", "In", "In", "In", "In", "In", "In", "In", "In", "In", "In", "In", "In", "In", "In", "In", "In", "In", "In", "In", "In", "In", "In", "In", "In", "In", "In", "In", "In", "In"], "positions_A": [[-17.617, 16.5, 22.961], [-15.972, 17.962, 22.954], [-15.968, 18.799, 20.806], [-17.626, 20.281, 20.815], [-14.336, 16.492, 22.953], [-12.69, 17.956, 22.953], [-12.698, 18.778, 20.824], [-14.323, 20.288, 20.828], [-11.05, 11.9, 22.941], [-9.408, 13.365, 22.955], [-9.409, 14.167, 20.812], [-11.043, 15.669, 20.805], [-11.053, 16.485, 22.947], [-9.407, 17.945, 22.94], [-9.415, 18.776, 20.806], [-11.055, 20.27, 20.818], [-7.766, 11.897, 22.963], [-6.123, 13.365, 22.963], [-6.112, 14.164, 20.825], [-7.757, 15.654, 20.807], [-4.473, 7.32, 22.95], [-2.832, 8.79, 22.944], [-2.826, 9.603, 20.812], [-4.494, 11.073, 20.809], [-4.48, 11.902, 22.962], [-2.839, 13.367, 22.966], [-2.844, 14.161, 20.831], [-4.476, 15.661, 20.834], [0.186, 3.361, 17.761], [-0.057, 0.01, 17.731], [-2.534, 5.31, 17.74], [-2.818, 2.053, 17.692], [-5.118, 7.484, 17.717], [-5.55, 4.202, 17.78], [-7.814, 9.537, 17.688], [-8.156, 6.311, 17.734], [-10.61, 11.6, 17.743], [-10.898, 8.25, 17.779], [-13.587, 10.47, 17.715], [-0.403, 4.926, 15.005], [-0.701, 1.59, 15.005], [-3.092, 7.011, 15.005], [-3.39, 3.675, 15.005], [-5.781, 9.096, 15.005], [-6.08, 5.76, 15.005], [-11.756, 6.594, 15.005], [-8.769, 7.845, 15.005], [-14.446, 8.679, 15.005], [-11.458, 9.93, 15.005], [-14.147, 12.014, 15.005], [-1.104, 6.517, 12.348], [-1.403, 3.181, 12.348], [-7.08, 4.015, 12.348], [-4.092, 5.266, 12.348], [-9.769, 6.1, 12.348], [-6.781, 7.351, 12.348], [-12.458, 8.185, 12.348], [-9.47, 9.436, 12.348], [-15.147, 10.269, 12.348], [-12.159, 11.52, 12.348], [1.585, 4.432, 12.348], [-5.092, 3.521, 9.714], [-2.104, 4.772, 9.714], [-7.781, 5.606, 9.714], [-4.793, 6.856, 9.714], [-10.47, 7.69, 9.714], [-7.482, 8.941, 9.714], [-13.159, 9.775, 9.714], [-10.171, 11.026, 9.714], [0.585, 2.687, 9.714], [-12.86, 13.111, 9.714], [-2.403, 1.436, 9.714], [-5.793, 5.111, 7.044], [-2.806, 6.362, 7.044], [-8.482, 7.196, 7.044], [-5.495, 8.447, 7.044], [-11.172, 9.281, 7.044], [-8.184, 10.532, 7.044], [-13.861, 11.366, 7.044], [-14.159, 8.03, 7.044], [-0.116, 4.277, 7.044], [-0.415, 0.942, 7.044], [-3.104, 3.026, 7.044]]}}], "run_times": ["starting structure from the learned potential PET-MAD, 2 runs (72 to 83 atoms): 43 to 54 s each on 16 vCPUs (AMD EPYC).", "r²SCAN+rVV10 relaxation in our DFT code, 2 runs (72 to 83 atoms): 808 to 1,044 s each on 16 vCPUs (AMD EPYC).", "r²SCAN+rVV10 single point in our DFT code, 2 runs (72 to 83 atoms): 57 to 103 s each on 60 vCPUs (AMD EPYC).", "r²SCAN+rVV10 single points on the whole and its two parts in our DFT code, 2 runs (72 to 83 atoms): 219 to 229 s each on 16 vCPUs (AMD EPYC).", "single point in r²SCAN+rVV10, in our DFT code, 2 runs (44 to 55 atoms): 42 to 99 s each on 16 vCPUs (AMD EPYC, Intel Xeon)."]}